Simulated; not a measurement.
{"formula": "BaGe(PO4)2", "space_group": "C2/m", "property": "vacancy", "of": {"defect": "Ge vacancy", "charge": 0}, "method": {"name": "r²SCAN supercell, relaxed in a fixed cell", "program": "dft", "known_error": "In 25 pure metals the vacancy's energy was 0.3 eV from the measured one on average and up to 1.1 eV off, and five vacancies other than O's in compounds with a gap were 0.2 to 1.1 eV too low; no alloy or metallic compound was checked, and of magnetic compounds only two oxides, whose O vacancies were 0.3 and 0.9 eV too high."}, "notes": ["It is in a supercell of 96 atoms that repeats every 10.6 Å.", "In the compound the chemical potential of Ge is at most its element's, and wherever it is lower, the vacancy costs less by as much.", "Only the neutral defect was calculated, though in a crystal with a gap a charged one may cost less.", "The remaining notes are on the crystal's structure and ground state.", "The gap in r²SCAN is typically 20 to 30% too narrow, by our tests."], "caution": "Some of these results are doubtful; see the notes after them.", "structure": {"cell": {"a": 7.978, "b": 5.091, "c": 7.735, "beta": 95.07}, "sites": [["Ba", "2a", 0, 0, 0], ["Ge", "2c", 0, 0, 0.5], ["P", "4i", 0.3694, 0, 0.696], ["O", "4i", 0.2291, 0, 0.5493], ["O", "4i", 0.3174, 0, 0.8794], ["O", "8j", 0.0189, 0.253, 0.3244]], "relaxed_in": "r²SCAN", "starting_structure": "a measured one from the Crystallography Open Database"}, "values": {"formation_energy_with_its_atom_put_in_its_element_eV": 12.41, "the_same_with_no_atom_moved_eV": 13.49, "element_as": "Ge (space group Fd-3m)", "change_of_net_moment_muB": 2.0}, "ground_state": {"method": "r²SCAN", "program": "dft", "energy_above_hull_meV_per_atom": 0, "magnetic_order": "none"}, "notes_on_the_results": {"notes": ["Those differ slightly, which adds to the error of any difference between the runs, and can by itself fail a check.", "Relaxing moves the nearest atoms: 6 O by between 0.25 Å inwards and 0.23 Å outwards. That counts only the distance from the site, and the whole move is up to 0.69 Å. The distances that shorten by 0.4 Å or more, to under 3.6 Å, are 1 O–O from 2.76 to 1.47 Å, 2 O–P from 3.45 to 2.56 Å, 1 P–P from 3.83 to 3.43 Å, 2 O–O from 3.27 to 2.68 Å and 2 O–O from 3.73 to 3.21 Å.", "The crystal's gap in r²SCAN is 5.34 eV, and the vacancy leaves 8.0 electrons in it, about 0.5 eV above the valence band (from 0.3 to 0.7 eV in this cell), and 2.0 empty states in it, about 1.3 eV above the valence band, and 2.0 empty states in it, about 4.4 eV above the valence band.", "Many real oxides, nitrides and halides trap a hole on one or two anions beside a cation's vacancy, and a functional without exact exchange tends to spread it. So such a vacancy's empty levels may lie much deeper in the gap, and nothing here shows that it is a shallow acceptor.", "A learned potential (PET-OMat) gave DFT its first guess. It also pushed the atoms around this vacancy to look for other minima, and the lowest that it reached in that way led DFT to the form that counts. Such a search can miss a still lower one. Eight further starting structures for DFT had a new bond or two between the vacancy's anions, or one anion moved into the empty site. Those gave no clearly lower form. Also relaxed: the same site from a starting structure with bonded anions, 0.41 eV higher (its largest move is O's 1.46 Å, its shortest new contact is O–O at 1.48 Å and its highest filled level lies about 0.5 eV above the valence band); the same site from its first guess, 0.42 eV higher (its largest move is O's 0.40 Å); the same site from a starting structure with an anion in the empty site, 0.59 eV higher (its largest move is O's 1.84 Å, its shortest new contact is O–O at 1.41 Å and its highest filled level lies about 0.9 eV above the valence band); the same site from a starting structure with bonded anions, 0.70 eV higher; the same site from a starting structure with an anion in the empty site, 1.51 eV higher."]}, "run_times": {"this_property": ["The learned potential PET-OMat, relaxations of a supercell with a vacancy (95 atoms, 1 defect position): 2.7 min on 16 vCPUs (AMD EPYC).", "r²SCAN relaxation in a fixed cell, 21 runs (6 k-points): from 29 s (95 atoms, 7 steps) to 1.9 min (95 atoms, spin-polarised, 10 steps) on 16 vCPUs (AMD EPYC), summing to 25 min.", "r²SCAN single point, 41 runs (95 atoms, spin-polarised): from 32 s (6 k-points) to 2.0 min (16 k-points) on 16 vCPUs, summing to 33 min.", "r²SCAN single point, 2 runs (12 atoms): 6 s (48 k-points) and 9 s (128 k-points) on 4 vCPUs (AMD EPYC).", "r²SCAN single point (95 atoms, 6 k-points, spin-polarised): 3.2 min on 16 vCPUs (AMD EPYC).", "Together these used 17 vCPU-hours.", "Its runs, timed or not, include those on the perfect crystal, but not any shared ones behind its element's energy."]}}